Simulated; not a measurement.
{"formula": "TiTaRhPt", "space_group": "I-4m2", "property": "electric field gradients and quadrupole couplings", "method": {"name": "r²SCAN", "program": "dft", "known_error": "These runs use's own PAW data, which differ from the ground state's."}, "notes": ["The gradients are for atoms at rest. Vzz is the tensor's principal value of largest size. A coupling is the size of eQVzz/h, for the isotope's tabulated quadrupole moment Q (Stone, IAEA, INDC(NDS)-0833, 2021).", "Spin–orbit coupling is left out, which can move the gradients at and beside Ta and Pt. In our tests it moved some heavy elements' by next to nothing, and Bi's in Bi₂Se₃ by over half.", "We haven't compared a gradient at Pt with measurement, so the known error doesn't cover it."], "caution": "Some of these results are doubtful; see the notes after them.", "values": {"sites": {"Ti": {"Vzz_1e21_V_per_m2": -0.69, "asymmetry": 0.0, "isotope": "49Ti", "quadrupole_coupling_size_MHz": 4.12, "highest_NQR_line_MHz": 0.883}, "Ta": {"Vzz_1e21_V_per_m2": 4.32, "asymmetry": 0.0, "isotope": "181Ta", "quadrupole_coupling_size_MHz": 331, "highest_NQR_line_MHz": 71.0}, "Rh": {"Vzz_1e21_V_per_m2": -0.77, "asymmetry": 0.0}, "Pt": {"Vzz_1e21_V_per_m2": -4.89, "asymmetry": 0.0, "Vzz_axis": "along c"}}}, "structure": {"cell": {"a": 3.856, "c": 8.342}, "sites": [["Ti", "2a", 0, 0, 0], ["Ta", "2c", 0, 0.5, 0.25], ["Rh", "2d", 0, 0.5, 0.75], ["Pt", "2b", 0, 0, 0.5]], "relaxed_in": "r²SCAN", "starting_structure": "a calculated one from the Alexandria database"}, "ground_state": {"method": "r²SCAN", "program": "dft", "energy_above_hull_meV_per_atom": 107, "magnetic_order": "none"}, "notes_on_the_results": {"notes": ["By Löwdin's projections in the DFT code, Pt's d orbitals hold 8.80 electrons, and dxy + dx²−y² − (dxz + dyz)/2 − dz² is +0.02, with z along the axis of Vzz. These counts move charge from anions to cations, so they compare only between sites with like neighbours, and to about 0.03 electron. A positive imbalance makes Vzz more positive, but uneven p orbitals, which aren't counted, often outweigh it.", "The gradient at Pt is what is left of large parts that cancel.", "At Ti, Ta and Rh, a coarser mesh of k-points may change the gradient by up to a quarter, or by 0.04 × 10²¹ V/m² where it is small."]}, "run_times": {"this_property": ["r²SCAN single point with electric field gradients (4 atoms, 16,200 k-points): 4.0 min on 4 vCPUs (Intel Xeon).", "r²SCAN single point with electric field gradients on a coarser k-mesh as a check (4 atoms, 6,615 k-points): 74 s on 4 vCPUs (Intel Xeon).", "r²SCAN single point (4 atoms, 3,456 k-points): 21 s on 4 vCPUs (AMD EPYC).", "Together these used 22 vCPU-minutes."]}}